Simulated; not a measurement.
{"formula": "KYbSiS4", "space_group": "P2_1", "property": "spontaneous polarisation and its reversal", "method": {"name": "r²SCAN, with a search for a non-polar structure from which the Berry phase could be followed, at 0 K", "program": "The DFT code, with our own scripts for that search", "known_error": "The error of these figures isn't known, since our tests against measurement counted no such run."}, "notes": ["References were sought only in the cell of the crystal's magnetic order. An antipolar order that needs a larger cell wasn't tried, and could lie far lower, even below the crystal.", "Spin–orbit coupling, which the path leaves out, may narrow the gap along it, and if it closes the gap the polarisation doesn't hold.", "The remaining notes are on the crystal's structure and ground state.", "r²SCAN binds trivalent Yb too weakly, by about 0.6 eV for each Yb atom beyond its usual error, and divalent YbCl₂ by 0.4, in our tests against measurement. It also puts Yb's filled 4f levels too high, which narrows the gap of a compound of divalent Yb or closes it.", "Beside the open 4f shell of trivalent Ce, Eu or Yb, the gap in r²SCAN usually opens at the 4f levels, and was 4 to 8 times too narrow in our tests on five oxides.", "r²SCAN can choose the wrong magnetic order, or give one to a crystal that really has none."], "caution": "The crystal's structure or ground state is in some doubt; see the notes after the results.", "structure": {"cell": {"a": 6.398, "b": 6.619, "c": 8.54, "beta": 107.35}, "sites": [["K", "2a", 0.2347, 0, 0.4359], ["Yb", "2a", 0.2658, 0.97, 0.947], ["Si", "2a", 0.2797, 0.5182, 0.1737], ["S", "2a", 0.0735, 0.5758, 0.9329], ["S", "2a", 0.0827, 0.5195, 0.3313], ["S", "2a", 0.4779, 0.2479, 0.7804], ["S", "2a", 0.4717, 0.2515, 0.1973]], "relaxed_in": "r²SCAN", "starting_structure": "a measured one from the Crystallography Open Database"}, "values": {"spontaneous_polarisation_μC_per_cm2": null, "switching_barrier_upper_bound_meV_per_atom": null, "polar_well_depth_upper_bound_meV_per_atom": null, "ideal_switching_field_upper_bound_MV_per_cm": null}, "ground_state": {"method": "r²SCAN", "program": "dft", "energy_above_hull_meV_per_atom": 0, "magnetic_order": "antiferromagnetic"}, "notes_on_the_results": {"notes": ["No firm polarisation or barrier is given. The reference is a non-polar structure halfway to the reversed crystal, but it came out with no gap, or one under 0.15 eV, which in a magnet may be a failing of the calculation. Followed across the little gap that is left, its path gives a polarisation of 13.1 μC/cm² along −b and a barrier of at most 15.2 meV per atom, which are too unsure to be given as values. Each atom is taken straight to a nearby place of its kind in the reversed copy, so routes on which a group turns far, and most on which layers slide, aren't tried.", "Relaxed with its symmetry held, the reference has space group P-1, and came out 7.6 meV per atom above the crystal.", "With its own axes and origin, it has a = 6.469 Å, b = 6.612 Å, c = 8.516 Å, alpha = 89.56°, beta = 72.61° and gamma = 83.57°, with K at 2i (0.2384, 0.2473, 0.0599), Yb at 2i (0.2663, 0.3011, 0.5542), Si at 2i (0.2707, 0.7503, 0.33), S at 2i (0.0706, 0.7651, 0.1748), S at 2i (0.072, 0.7214, 0.5749), S at 2i (0.4722, 0.987, 0.3057) and S at 2i (0.4916, 0.5105, 0.7232).", "This reference did relax, but we give no depth for the polar well where a calculation on its route failed or is in doubt.", "The remaining notes are on the crystal's structure and ground state.", "Learned potentials relaxed some other structures of this formula and put them higher, and DFT didn't calculate them, so one may still be lower."]}, "run_times": {"this_property": ["r²SCAN relaxation (28 atoms, 36 k-points, spin-polarised, 11 steps): 98 s on 16 vCPUs (AMD EPYC).", "r²SCAN single point (28 atoms, 72 k-points, spin-polarised): 40 s on 16 vCPUs (AMD EPYC).", "r²SCAN single point with band energies, 3 runs (28 atoms, 72 k-points, spin-polarised): from 41 s (bands at 15 k-points) to 1.7 min (bands at 133 k-points) on 16 vCPUs (AMD EPYC), summing to 3.4 min.", "r²SCAN single point with Berry-phase polarisation, 6 runs (28 atoms, 36 k-points, spin-polarised): 3.2 to 6.3 min each on 16 vCPUs (AMD EPYC), summing to 29 min.", "Together these used 9.2 vCPU-hours."]}}